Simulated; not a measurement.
{"formula": "RhTaO4", "space_group": "I4_1md", "property": "surface energy and band edges", "of": {"face": "(1 1 0)", "termination": "2 O, with RhTa at 0.94 Å beneath it as cut"}, "method": {"name": "r²SCAN on a slab, with HSE06 for the band edges that are marked so", "program": "dft", "known_error": "In our tests on ten faces, ionisation energies were on average 0.4 eV off in HSE06 and 0.8 in r²SCAN, and up to 1.1 and 1.7 too low (MgO), and seven faces' affinities 0.3 and 0.4 eV off on average, and up to 0.9 and 1.2; the surface energy is untested."}, "notes": ["The band edges are the crystal's own, and leave out the face's states in the gap.", "The cut breaks 7.0 Rh–O (1.99 Å) and 7.0 Ta–O (2.02 Å) bonds per nm², for the two new faces together.", "The slab is bare and stoichiometric. A learned potential (PET-OMat) chose its cut and starting positions, from which r²SCAN relaxed it, with its middle held. A reconstruction may have been missed.", "The values leave out spin–orbit coupling.", "The remaining notes are on the crystal's structure and ground state.", "In our tests on compounds of Rh, Ir, Pd, Pt or Au with oxygen or a halogen, the gap in r²SCAN was typically 30 to 50% narrower than HSE06's, which may itself be too wide."], "caution": "The crystal's structure or ground state is in some doubt; see the notes after the results.", "structure": {"cell": {"a": 6.681, "c": 6.031}, "sites": [["Rh", "4a", 0, 0, 0], ["Ta", "4a", 0, 0, 0.4871], ["O", "8b", 0, 0.1972, 0.7416], ["O", "8b", 0, 0.2016, 0.2599]], "relaxed_in": "r²SCAN", "starting_structure": "a calculated one from the Materials Project", "slab": {"atoms": 60, "thickness_A": 23.6, "surface_cell": {"a": 5.6, "b": 5.6, "gamma": 114.9}}}, "values": {"surface_energy_J_per_m2": 1.56, "ionisation_energy_eV": 6.75, "electron_affinity_eV": 5.42, "ionisation_energy_hse06_eV": 7.79, "electron_affinity_hse06_eV": 5.05, "gap_at_face_eV": 0.84, "empty_surface_states_below_conduction_bottom_eV": 0.49, "tensile_surface_stress_averaged_over_directions_N_per_m": 0.1, "outer_atoms_move_out_from_slab_middle_A": {"O": 0.04}}, "ground_state": {"method": "r²SCAN", "program": "dft", "energy_above_hull_meV_per_atom": 12, "magnetic_order": "none"}, "notes_on_the_results": {"notes": ["The remaining notes are on the crystal's structure and ground state.", "The crystal lies 12 meV per atom above another structure of this formula, one from our own calculations in space group P-42_1m."]}, "run_times": {"this_property": ["The learned potential PET-OMat, first guess at the structure, which DFT may not use (12 atoms): 9 s on 4 vCPUs (AMD EPYC).", "The learned potential PET-OMat, screening and relaxations of candidate slabs, 3 runs (at most 128 atoms): from 54 s (1 face) to 4.9 min (13 faces) on 16 vCPUs (Intel Xeon), summing to 7.7 min.", "r²SCAN relaxation in a fixed cell, 7 runs (cell with vacuum): from 22 s (36 atoms, 9 k-points, 6 steps) to 9.9 min (120 atoms, 28 k-points, 9 steps) on 16 vCPUs (Intel Xeon), summing to 20 min.", "r²SCAN single point, 13 runs: from 20 s (36 atoms, 25 k-points, cell with vacuum) to 15 min (120 atoms, 50 k-points, cell with vacuum) on 16 vCPUs, summing to 44 min.", "r²SCAN single point, 6 runs: from 14 s (12 atoms, 96 k-points) to 46 s (48 atoms, 9 k-points, cell with vacuum) on 4 vCPUs (Intel Xeon), summing to 3.1 min.", "r²SCAN single point with band energies, 2 runs (25 k-points, cell with vacuum): 2.1 min (60 atoms, bands at 38 k-points) and 5.1 min (72 atoms, bands at 16 k-points) on 16 vCPUs (Intel Xeon).", "r²SCAN single point with band energies, 2 runs (12 atoms, bands at 1 k-point): 8 s (45 k-points) and 10 s (5×5×5 k-mesh) on 4 vCPUs (Intel Xeon).", "HSE06 single point with band energies (12 atoms, 5×5×5 k-mesh, bands at 3 k-points): 42 s on 16 vCPUs (Intel Xeon).", "HSE06 single point, 3 runs (cell with vacuum): from 76 s (36 atoms, 9 k-points) to 6.5 min (72 atoms, 8 k-points) on 16 vCPUs (Intel Xeon), summing to 10 min.", "Together these used 24 vCPU-hours.", "These runs were for 4 cuts of its faces together."]}}